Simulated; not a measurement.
{"formula": "TaF5", "space_group": "Pnma", "property": "electric field gradients and quadrupole couplings", "method": {"name": "r²SCAN+rVV10", "program": "dft", "known_error": "In our tests on 74 crystals, 83 quadrupole couplings of various elements lay typically 10% from the measured ones, and within 25% four times in five, though small ones can be far off."}, "notes": ["The gradients are for atoms at rest. Vzz is the tensor's principal value of largest size. A coupling is the size of eQVzz/h, for the isotope's tabulated quadrupole moment Q (Stone, IAEA, INDC(NDS)-0833, 2021). A site's number counts its element's sites in the structure's order.", "Spin–orbit coupling is left out, which can move the gradients at and beside Ta. In our tests it moved some heavy elements' by next to nothing, and Bi's in Bi₂Se₃ by over half.", "The remaining notes are on the crystal's structure and ground state.", "The gap of a halide in r²SCAN+rVV10 is typically 25 to 35% too narrow, by our tests."], "caution": "The crystal's structure or ground state is in some doubt; see the notes after the results.", "structure": {"cell": {"a": 5.331, "b": 8.671, "c": 8.018}, "sites": [["Ta", "4c", 0.2348, 0.25, 0.06], ["F", "4c", 0.0502, 0.25, 0.5305], ["F", "4c", 0.0564, 0.25, 0.8659], ["F", "4c", 0.425, 0.25, 0.2898], ["F", "8d", 0.2244, 0.0383, 0.1026]], "relaxed_in": "r²SCAN+rVV10", "starting_structure": "a guess, made by putting other elements into another crystal's structure, and relaxing or resizing it with learned potentials"}, "values": {"sites": {"Ta": {"Vzz_1e21_V_per_m2": -28.7, "asymmetry": 0.3, "Vzz_axis": "along b (towards a neighbouring F)", "isotope": "181Ta", "quadrupole_coupling_size_MHz": 2204, "highest_NQR_line_MHz": 468}, "F1": {"Vzz_1e21_V_per_m2": 3.91, "asymmetry": 0.16}, "F2": {"Vzz_1e21_V_per_m2": 3.53, "asymmetry": 0.34}, "F3": {"Vzz_1e21_V_per_m2": 10.5, "asymmetry": 0.42}, "F4": {"Vzz_1e21_V_per_m2": 4.12, "asymmetry": 0.2}}}, "ground_state": {"method": "r²SCAN+rVV10", "program": "dft", "energy_above_hull_meV_per_atom": 28, "magnetic_order": "none"}, "notes_on_the_results": {"notes": ["By Löwdin's projections, Ta's d orbitals hold 2.52 electrons, and dxy + dx²−y² − (dxz + dyz)/2 − dz² is −0.06, with z along the axis of Vzz. These counts move charge from anions to cations, so they compare only between sites with like neighbours, and to about 0.03 electron. A positive imbalance makes Vzz more positive, but uneven p orbitals, which aren't counted, often outweigh it.", "The remaining notes are on the crystal's structure and ground state.", "The crystal lies 28 meV per atom above another structure of this formula, a measured one (COD 1528377) in space group C2/m."]}, "run_times": {"this_property": ["r²SCAN+rVV10 single point with electric field gradients (24 atoms, 120 k-points): 14 s on 16 vCPUs (AMD EPYC).", "r²SCAN+rVV10 single point (24 atoms, 120 k-points): 15 s on 16 vCPUs (AMD EPYC).", "Together these used 7.7 vCPU-minutes."]}}